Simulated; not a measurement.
{"title": "Dissociative adsorption, on bare Ge(100), with buckled dimers (p(2×2)): ZrCl₄ dissociates at its bond to Cl", "sort": "dissociative adsorption", "process": "Steps of this sort occur in chemical vapour and atomic layer deposition. These molecules and this surface are one of many combinations that were calculated for comparison, and need not be a working process.", "equation": "ZrCl₄ → ZrCl₃* + Cl*", "notation": "A star marks what is bound to the surface.", "surface": "bare Ge(100), with buckled dimers (p(2×2))", "molecules": ["ZrCl₄, zirconium tetrachloride"], "series": [{"series": "on several surfaces: ZrCl₄ dissociates at its bond to Cl", "what_changes": "the surface", "here": "bare Ge(100), with buckled dimers (p(2×2))"}, {"series": "on bare Ge(100), with buckled dimers (p(2×2)): MCl₄ dissociates at its bond to Cl", "what_changes": "the central atom M", "here": "Zr"}, {"series": "on bare Ge(100), with buckled dimers (p(2×2)): ZrL₄ dissociates at its bond to L", "what_changes": "the ligand L", "here": "Cl"}], "method": {"slab": "The slab was cut from the bulk crystal, with 7 atomic layers and an H-capped back. The lowest 2 layers and their H are held. The cell has r²SCAN+rVV10's own lattice constants. The p(2×2) buckling stands in for the real face's closely related c(4×2). For this record DFT relaxed all but the 32 held atoms of the slab's 72 (Ge₅₆H₁₆), in a periodic cell of 11.31 by 11.31 Å at 90° (1.28 nm²) that is 27.5 Å high.", "dft": "Plane-wave PAW DFT in our DFT code, with a cutoff of 510 eV (around which the plane waves fade out), a 2×2 mesh of k-points shifted from Γ by 0.5 and 0.5 of a step, Gaussian smearing of 0.01 eV and a dipole correction. Each gas is one molecule in a box, at the same cutoff. Structures were converged on r²SCAN+rVV10's own forces, to 0.03 eV/Å unless a doubt says otherwise, by our optimiser, in which a learned potential only chooses the next point. Each energy is then a single point with a search for lower electronic states, magnetic ones included. The values in HSE06-D3(BJ), rev-vdW-DF2 and RPBE are such single points on r²SCAN+rVV10's structures, and not those methods' own minima or saddles. RPBE has no dispersion term, so can put a state that dispersion binds, as it does a large adsorbed molecule, far too high.", "search": "Paths were searched with the potential PET-MAD (PET-MAD-S 1.6, learned from r²SCAN without spin), with D3(BJ) added. From 8 choices of reacting atoms it relaxed 194 poses with the bonds half made, tried to climb from 15 of them to saddles, and drove the bonds from 20 other starts, and found 15 paths, repeats included. The choices were of these sorts: with the molecule's Zr brought to a Ge atom bonded to three Ge, and its Cl to a Ge atom bonded to three Ge, across the bond between those; with the molecule's Zr brought to a Ge atom bonded to three Ge, and its Cl to a Ge atom bonded to three Ge. A second learned potential made 135 further searches for saddles and relaxed 200 poses of the adsorbed gas. 4 of the lowest paths were then tried in DFT. The record gives one that runs downhill from the gas if there is one, and otherwise the lowest, preferring those without side reactions. Each saddle has a negative curvature in DFT, and was followed down on both sides. A lower path, or another reaction altogether, may exist. Any barrier between the gas and the path's start wasn't searched for in DFT. For the product, DFT also began from a like step's form, with this step's elements put in and relaxed on a learned potential.", "zero_point_terms": "They are harmonic, from the vibrations of 11 atoms at and around the reacting bonds, with all the others held. Each is for r²SCAN+rVV10's own states, and needn't suit a method whose value is between others. ", "warnings": "The optimiser's points go through the program's interface for dynamics, which can warn of a trajectory's energy whenever the search jumps to an unrelated structure. A real change of electronic state at a given structure shows against its single point, and is then listed as a doubt."}, "known_errors": ["This sort of step missed our check against measurements. Against 2 measured activation energies of water's and methanol's sticking on Si(001), with zero-point terms added, r²SCAN+rVV10 was off by 0.45 eV on average (123% of their mean size), and too low in each. On the same structures the error was 0.27 eV (74%) in HSE06-D3(BJ), 0.33 eV (92%) in rev-vdW-DF2, 0.15 eV (40%) in RPBE. An apparent activation energy of sticking is only a rough measure of the saddle's energy from the gas. No precursor was checked.", "In 97 random steps of this kind, searched with one potential, a second search with twice the tries found a path more than 0.1 eV lower, or one with no barrier, in 16, where barriers averaged 0.9 eV. Three slower ones hadn't ended, and neither search can find a mechanism that wasn't among its routes.", "On our structures, mostly of non-metals, VASP's single points repeated 133 of r²SCAN+rVV10's barriers to 0.008 eV on average (1% of their mean size), and 159 reaction energies to 0.012 eV (1%). A finer k-mesh moved such values by under 0.01 eV on average (under 1%), and by 0.17 eV at most.", "Energies are electronic ones, extrapolated to no smearing, with no zero-point, thermal or entropy terms and no spin–orbit coupling. They hold for this slab and coverage, and the slab's size wasn't varied for this case."], "reacting_bonds": {"site_and_mechanism": "with the molecule's Zr brought to a Ge atom bonded to three Ge, and its Cl to a Ge atom bonded to three Ge, across the bond between those", "bonds_to_form": ["Zr73–Ge50", "Cl74–Ge53"], "bonds_to_break": ["Zr73–Cl74"], "bonds_free_to_break_or_stay": ["Ge50–Ge53"]}, "outcome": "One saddle was found on the path.", "values": [{"quantity": "barrier", "definition": "The energy of the saddle less that of the adsorbed complex. The path itself starts 0.07 eV above the latter, and no barrier between those two was calculated. In RPBE, another of the path's saddles or minima gives a larger value, which is the one given.", "eV": {"r²SCAN+rVV10": 0.25, "HSE06-D3(BJ)": 0.23, "rev-vdW-DF2": 0.3, "RPBE": 0.18}, "agreement": "The slab's 3 methods with dispersion span 0.07 eV, or 28% of r²SCAN+rVV10's value.", "zero_point_term_to_add_eV": {"r²SCAN+rVV10": 0.01}}, {"quantity": "saddle's energy from the gas", "definition": "The energy of the saddle less that of the reactants apart. It's negative where the saddle lies below the gas's level.", "eV": {"r²SCAN+rVV10": -1.0, "HSE06-D3(BJ)": -1.26, "rev-vdW-DF2": -0.69, "RPBE": 0.11}, "agreement": "The slab's 3 methods with dispersion agree on the sign, and span 0.57 eV, or 57% of r²SCAN+rVV10's value. RPBE, without dispersion, has the opposite sign to r²SCAN+rVV10.", "zero_point_term_to_add_eV": {"r²SCAN+rVV10": 0.02}}, {"quantity": "reverse barrier", "definition": "The energy of the saddle less that of the path's end.", "eV": {"r²SCAN+rVV10": 0.01, "HSE06-D3(BJ)": 0.02, "rev-vdW-DF2": 0.02, "RPBE": 0.01}, "agreement": "The slab's 3 methods with dispersion span 0.01 eV.", "zero_point_term_to_add_eV": {"r²SCAN+rVV10": 0.0}}, {"quantity": "adsorption energy", "definition": "The energy of the adsorbed complex less that of the reactants apart. It's negative where the gas binds, before it reacts. Places near the reacting sites were searched, and DFT also began from the lowest pose of a separate search over the whole face.", "eV": {"r²SCAN+rVV10": -1.25, "HSE06-D3(BJ)": -1.49, "rev-vdW-DF2": -0.99, "RPBE": 0.18}, "agreement": "The slab's 3 methods with dispersion agree on the sign, and span 0.50 eV, or 40% of r²SCAN+rVV10's value. RPBE, without dispersion, has the opposite sign to r²SCAN+rVV10.", "zero_point_term_to_add_eV": {"r²SCAN+rVV10": 0.01}}, {"quantity": "reaction energy", "definition": "The energy of the path's end less that of the reactants apart. It's negative where the step releases energy. The product is the minimum in which this path ends, and may not be the lowest.", "eV": {"r²SCAN+rVV10": -1.01, "HSE06-D3(BJ)": -1.28, "rev-vdW-DF2": -0.71, "RPBE": 0.1}, "agreement": "The slab's 3 methods with dispersion agree on the sign, and span 0.57 eV, or 56% of r²SCAN+rVV10's value. RPBE, without dispersion, has the opposite sign to r²SCAN+rVV10.", "zero_point_term_to_add_eV": {"r²SCAN+rVV10": 0.02}}, {"quantity": "reaction energy to the lowest product found", "definition": "The same equation's energy, to the lowest product of a separate search over sites and conformers, which a learned potential proposed and DFT relaxed. No path to that product was calculated. This case's series take this value. Its route or site, before it relaxed: with the molecule's Zr brought to a Ge atom bonded to three Ge, and its Cl to a Ge atom bonded to three Ge, across the bond between those. In it Ge49 is bonded to Ge42, Ge52, Ge41 and Zr73; Ge52 is bonded to Cl74, Ge45, Ge44 and Ge49; Zr73 is bonded to Cl76, Cl77, Ge49, Cl75, Ge56 and Ge41; Cl74 is bonded to Ge52. It's the lower of the two in r²SCAN+rVV10, but in rev-vdW-DF2 and RPBE the product of the plain reaction energy lies lower.", "eV": {"r²SCAN+rVV10": -1.14, "HSE06-D3(BJ)": -1.34, "rev-vdW-DF2": -0.65, "RPBE": 0.42}, "agreement": "The slab's 3 methods with dispersion agree on the sign, and span 0.69 eV, or 61% of r²SCAN+rVV10's value. RPBE, without dispersion, has the opposite sign to r²SCAN+rVV10."}], "rate_constants": {"about": "log₁₀ of rates in s⁻¹ over one saddle at one site, by harmonic transition-state theory. Each takes its method's energies, and r²SCAN+rVV10's quantum vibrations of the atoms that the zero-point terms cover, with those under 50 cm⁻¹ raised to that. The spread is that of the methods with dispersion. It isn't the whole error, since tunnelling, other paths, anharmonic motion and the other atoms' entropy are left out. None is given where a barrier is too low for the theory, or from a molecule that the method binds by under 3kT. They haven't been checked against measurements, and aren't rates of growth or etching.", "tables": [{"of": "From the adsorbed complex over the saddle. The molecule can desorb instead, so this doesn't rank gases by how readily they react. In RPBE another saddle or minimum gives a larger rise, so there the step is probably slower. ", "rates": [{"celsius": 100, "log10_per_second": {"r²SCAN+rVV10": 9.1, "HSE06-D3(BJ)": 9.4, "rev-vdW-DF2": 8.5, "RPBE": null}, "spread_in_decades": 0.9}, {"celsius": 200, "log10_per_second": {"r²SCAN+rVV10": 9.8, "HSE06-D3(BJ)": 10.1, "rev-vdW-DF2": 9.3, "RPBE": null}, "spread_in_decades": 0.8}, {"celsius": 300, "log10_per_second": {"r²SCAN+rVV10": 10.3, "HSE06-D3(BJ)": 10.5, "rev-vdW-DF2": 9.9, "RPBE": null}, "spread_in_decades": 0.6}, {"celsius": 400, "log10_per_second": {"r²SCAN+rVV10": 10.6, "HSE06-D3(BJ)": 10.8, "rev-vdW-DF2": 10.3, "RPBE": null}, "spread_in_decades": 0.5}]}]}, "states": {"about": "All of these are r²SCAN+rVV10's, unless a key names another method. An atom's number is its place in the cell, and a bonded neighbour is any atom within about 1.3 times the sum of the covalent radii, which at a saddle can be a mere contact. Energies count from the surface before the step, with any arriving gas far away. An imaginary wavenumber is from DFT's curvature along a direction that the optimiser's model gave, so its size is a lower limit. Bader's charges are left out where their basins were doubtful, and on a slab with covalent bonds between like atoms, where their signs can mislead. Löwdin's are on another scale, and are too positive by the electrons that their orbitals miss, as their mean shows. A slab's gap and edges are those of the whole thin slab at its k-points, surface states and underside included, so they aren't the material's own. Those points omit Γ, so they can overstate even the slab's gap, and serve only to compare states. Where a molecule has no bound empty level, its LUMO is a state of its box. The dipole is the whole cell's, and is positive where its positive end is on top.", "in_order": [{"state": "the surface before the step", "is": "a minimum", "lengths_Å": {"Ge50–Ge53": 2.53}, "bonded_neighbours_Å": {"Ge50": "Ge47 2.53, Ge42 2.53, Ge53 2.53", "Ge53": "Ge46 2.44, Ge45 2.44, Ge50 2.53"}, "loewdin_charges_e": {"Ge50": -0.09, "Ge53": 0.2, "mean of all atoms": 0.03}, "gap_eV": {"r²SCAN+rVV10": 0.42, "HSE06-D3(BJ)": 0.76}, "band_edges_from_the_vacuum_eV": {"r²SCAN+rVV10": {"highest_filled": -5.0, "lowest_empty": -4.58}, "HSE06-D3(BJ)": {"highest_filled": -5.1, "lowest_empty": -4.34}}, "dipole_e_Å": -0.15}, {"state": "the arriving gas", "is": "a molecule of ZrCl₄", "lengths_Å": {"Zr73–Cl74": 2.32}, "bonded_neighbours_Å": {"Zr73": "Cl74 2.32, Cl75 2.32, Cl77 2.32, Cl76 2.32", "Cl74": "Zr73 2.32"}, "loewdin_charges_e": {"Zr73": 1.23, "Cl74": -0.27, "mean of all atoms": 0.03}, "homo_lumo_gap_eV": {"r²SCAN+rVV10": 5.3, "HSE06-D3(BJ)": 6.2}}, {"state": "the adsorbed complex", "is": "a minimum off the path, the lowest that was found with the gas whole, which may lie at another site", "energy_eV": -1.25, "lengths_Å": {"Zr73–Cl74": 2.51, "Zr73–Ge56": 2.74, "Cl74–Ge49": 2.49}, "bonded_neighbours_Å": {"Ge49": "Ge42 2.48, Ge41 2.48, Ge52 2.59, Cl74 2.49", "Ge56": "Ge48 2.45, Ge51 2.49, Ge41 2.51, Zr73 2.74", "Zr73": "Cl76 2.33, Cl77 2.41, Cl75 2.42, Cl74 2.51, Ge56 2.74", "Cl74": "Ge49 2.49, Zr73 2.51"}, "loewdin_charges_e": {"Ge49": 0.21, "Ge56": -0.14, "Zr73": 1.11, "Cl74": -0.21, "mean of all atoms": 0.03}, "gap_eV": {"r²SCAN+rVV10": 0.63, "HSE06-D3(BJ)": 0.98}, "dipole_e_Å": -0.46, "other_bonds_since_the_reactants": "Ge49–Cl74 and Ge56–Zr73 formed"}, {"state": "the path's start", "is": "a minimum", "energy_eV": -1.18, "lengths_Å": {"Zr73–Ge50": 2.74, "Cl74–Ge53": 2.38, "Zr73–Cl74": 2.7, "Ge50–Ge53": 2.48}, "bonded_neighbours_Å": {"Ge50": "Ge47 2.44, Ge42 2.45, Ge53 2.48, Zr73 2.74", "Ge53": "Cl74 2.38, Ge45 2.46, Ge46 2.46, Ge50 2.48", "Zr73": "Cl76 2.34, Cl75 2.35, Cl77 2.36, Cl74 2.70, Ge50 2.74", "Cl74": "Ge53 2.38, Zr73 2.70"}, "loewdin_charges_e": {"Ge50": -0.19, "Ge53": 0.24, "Zr73": 1.14, "Cl74": -0.24, "mean of all atoms": 0.03}, "gap_eV": {"r²SCAN+rVV10": 0.59, "HSE06-D3(BJ)": 0.95}, "dipole_e_Å": -0.52}, {"state": "the saddle", "is": "a saddle", "energy_eV": -1.0, "lengths_Å": {"Zr73–Ge50": 2.68, "Cl74–Ge53": 2.23, "Zr73–Cl74": 3.73, "Ge50–Ge53": 2.5}, "angles_deg": {"Cl74–Zr73–Ge50": 66, "Ge53–Ge50–Zr73": 109, "Zr73–Cl74–Ge53": 86, "Ge50–Ge53–Cl74": 99}, "imaginary_wavenumber_per_cm": 35, "bonded_neighbours_Å": {"Ge50": "Ge47 2.45, Ge42 2.46, Ge53 2.50, Zr73 2.68", "Ge53": "Cl74 2.23, Ge45 2.46, Ge46 2.46, Ge50 2.50", "Zr73": "Cl76 2.32, Cl75 2.33, Cl77 2.34, Ge50 2.68", "Cl74": "Ge53 2.23"}, "loewdin_charges_e": {"Ge50": -0.22, "Ge53": 0.29, "Zr73": 1.15, "Cl74": -0.28, "mean of all atoms": 0.03}, "gap_eV": {"r²SCAN+rVV10": 0.59, "HSE06-D3(BJ)": 0.95}, "dipole_e_Å": -0.32}, {"state": "the path's end", "is": "a minimum", "energy_eV": -1.01, "lengths_Å": {"Zr73–Ge50": 2.67, "Cl74–Ge53": 2.2, "Zr73–Cl74": 4.25, "Ge50–Ge53": 2.51}, "bonded_neighbours_Å": {"Ge50": "Ge47 2.46, Ge42 2.47, Ge53 2.51, Zr73 2.67", "Ge53": "Cl74 2.20, Ge45 2.46, Ge46 2.46, Ge50 2.51", "Zr73": "Cl76 2.32, Cl75 2.33, Cl77 2.34, Ge50 2.67", "Cl74": "Ge53 2.20"}, "loewdin_charges_e": {"Ge50": -0.22, "Ge53": 0.31, "Zr73": 1.15, "Cl74": -0.28, "mean of all atoms": 0.03}, "gap_eV": {"r²SCAN+rVV10": 0.6, "HSE06-D3(BJ)": 0.95}, "dipole_e_Å": -0.28}]}, "structures": {"about": "Positions in Å of the reacting groups and the atoms that hold them, with the vacuum along +z. The slab is periodic in its plane, so two bonded atoms may be printed a cell apart. The minima and saddles are r²SCAN+rVV10's.", "the path's start": "Ge42 7.15 7.04 13.97; Ge45 9.73 4.20 14.06; Ge46 12.78 7.24 14.07; Ge47 9.95 9.84 13.97; Ge50 9.02 7.99 15.25; Ge53 10.74 6.23 14.99; Zr73 8.71 7.74 17.96; Cl74 10.78 6.11 17.37; Cl75 7.43 5.85 18.53; Cl76 10.12 8.80 19.49; Cl77 7.02 9.36 17.71", "the saddle": "Ge42 7.15 7.02 13.96; Ge45 9.73 4.22 14.06; Ge46 12.75 7.24 14.06; Ge47 9.96 9.84 13.96; Ge50 9.04 7.95 15.23; Ge53 10.79 6.17 15.12; Zr73 8.27 8.24 17.78; Cl74 11.08 5.84 17.30; Cl75 7.36 6.17 18.38; Cl76 10.04 9.15 18.98; Cl77 6.58 9.82 17.47", "the path's end": "Ge42 7.16 7.02 13.97; Ge45 9.73 4.22 14.05; Ge46 12.75 7.24 14.06; Ge47 9.96 9.82 13.97; Ge50 9.06 7.93 15.26; Ge53 10.82 6.15 15.14; Zr73 8.10 8.50 17.70; Cl74 11.26 5.69 17.25; Cl75 7.17 6.47 18.36; Cl76 9.94 9.25 18.89; Cl77 6.52 10.18 17.29"}, "run_times": ["search for the step's paths with the learned potential PET-MAD and D3(BJ) (77 atoms): 1,439 s on 16 vCPUs (AMD EPYC).", "first guesses at the step's saddles with the learned potential PET-MAD and D3(BJ) (77 atoms): 261 s on 16 vCPUs (AMD EPYC).", "searches for saddles and their ends with a learned potential, and not DFT, 3 runs (77 atoms): 6 to 231 s each on one shared H100.", "turning groups about their bonds, with no energies: 2 s on 4 vCPUs (AMD EPYC).", "relaxations with a learned potential, and not DFT, 2 runs (77 atoms): 15 to 26 s each on one shared H100.", "checks of the proposed structures with the learned potential PET-MAD and D3(BJ), 2 runs (77 atoms): 28 to 371 s each on 8 vCPUs (AMD EPYC).", "r²SCAN+rVV10 relaxation in our DFT code, with the learned potential PET-MAD choosing the steps, 11 runs (72 to 77 atoms): 51 to 490 s each on 16 vCPUs (AMD EPYC, AMD EPYC 9755, Intel Xeon).", "r²SCAN+rVV10 single point in our DFT code, with a search for lower electronic states, 14 runs (72 to 77 atoms): 140 to 629 s each on 16 vCPUs (AMD EPYC, AMD EPYC 9755, Intel Xeon).", "r²SCAN+rVV10 relaxation of a molecule in our DFT code, with the learned potential PET-MAD choosing the steps (5 atoms): 17 s on 8 vCPUs (AMD EPYC).", "r²SCAN+rVV10 single point of a molecule in our DFT code, with a search for lower electronic states (5 atoms): 22 s on 8 vCPUs (AMD EPYC).", "r²SCAN+rVV10 search for saddles and their ends in our DFT code, with the learned potential PET-MAD choosing the steps (77 atoms): 1,168 s on 16 vCPUs (AMD EPYC).", "search for the lowest product with the learned potential PET-MAD and D3(BJ) (77 atoms): 160 s on 16 vCPUs (Intel Xeon).", "rev-vdW-DF2 single point in our DFT code, with a search for lower electronic states, 2 runs (72 to 77 atoms): 82 to 126 s each on 16 vCPUs (AMD EPYC).", "RPBE single point in our DFT code, with a search for lower electronic states, 2 runs (72 to 77 atoms): 85 to 727 s each on 16 vCPUs (AMD EPYC, Intel Xeon).", "HSE06-D3(BJ) single point in our DFT code, with a search for lower electronic states (77 atoms): 23 s on one H100.", "rev-vdW-DF2 single point of a molecule in our DFT code, with a search for lower electronic states (5 atoms): 25 s on 8 vCPUs (AMD EPYC).", "RPBE single point of a molecule in our DFT code, with a search for lower electronic states (5 atoms): 14 s on 8 vCPUs (AMD EPYC).", "HSE06-D3(BJ) single point of a molecule in our DFT code, with a search for lower electronic states (5 atoms): 25 s on 8 vCPUs (AMD EPYC).", "HSE06-D3(BJ) single point in our DFT code, with a search for lower electronic states (72 atoms): 24 s on one H200.", "rev-vdW-DF2 single points on 4 structures in our DFT code, with a search for lower electronic states (77 atoms): 625 s on 16 vCPUs (Intel Xeon 6975P-C).", "RPBE single points on 4 structures in our DFT code, with a search for lower electronic states (77 atoms): 1,053 s on 16 vCPUs (AMD EPYC 9755).", "HSE06-D3(BJ) single points on 4 structures in our DFT code, with a search for lower electronic states (77 atoms): 5,868 s on 16 vCPUs (AMD EPYC 9755).", "r²SCAN+rVV10 force constants by finite differences in our DFT code, 5 runs (72 to 77 atoms): 338 to 2,315 s each on 16 vCPUs (AMD EPYC, Intel Xeon, Intel Xeon 6975P-C).", "r²SCAN+rVV10 force constants by finite differences in our DFT code (5 atoms): 104 s on 8 vCPUs (AMD EPYC).", "search for paths from the adsorbed complex with the learned potential PET-MAD and D3(BJ) (77 atoms): 2,195 s on 8 vCPUs (AMD EPYC 9755).", "r²SCAN+rVV10 search for a saddle in our DFT code, with the learned potential PET-MAD choosing the steps (77 atoms): 303 s on 16 vCPUs (AMD EPYC 9755)."]}